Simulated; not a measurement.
{"formula": "La2Rh", "space_group": "Cmcm", "property": "electric field gradients and quadrupole couplings", "method": {"name": "r²SCAN", "program": "dft", "known_error": "In our tests on 74 crystals, 83 quadrupole couplings of various elements lay typically 10% from the measured ones, and within 25% four times in five, though small ones can be far off."}, "notes": ["The gradients are for atoms at rest. Vzz is the tensor's principal value of largest size. A coupling is the size of eQVzz/h, for the isotope's tabulated quadrupole moment Q (Stone, IAEA, INDC(NDS)-0833, 2021). A site's number counts its element's sites in the structure's order."], "caution": "Some of these results are doubtful; see the notes after them.", "structure": {"cell": {"a": 3.95, "b": 12.622, "c": 7.03}, "sites": [["La", "4a", 0, 0, 0], ["La", "4c", 0, 0.2752, 0.25], ["Rh", "4c", 0, 0.6227, 0.25]], "relaxed_in": "r²SCAN", "starting_structure": "a calculated one from the Alexandria database"}, "values": {"sites": {"La1": {"Vzz_1e21_V_per_m2": 15.0, "asymmetry": 0.4, "Vzz_axis": "at 80° to its shortest bond (to Rh)", "isotope": "139La", "quadrupole_coupling_size_MHz": 74.6, "highest_NQR_line_MHz": 15.7}, "La2": {"Vzz_1e21_V_per_m2": -7.04, "asymmetry": 0.34, "Vzz_axis": "along c", "isotope": "139La", "quadrupole_coupling_size_MHz": 35.1, "highest_NQR_line_MHz": 7.43}, "Rh": {"Vzz_1e21_V_per_m2": -10.9, "asymmetry": 0.52}}}, "ground_state": {"method": "r²SCAN", "program": "dft", "energy_above_hull_meV_per_atom": 35, "magnetic_order": "none"}, "notes_on_the_results": {"notes": ["At Rh, a coarser mesh of k-points may change the gradient by up to a quarter, or by 0.04 × 10²¹ V/m² where it is small.", "The remaining notes are on the crystal's structure and ground state.", "Another structure of this formula, one from Alexandria in space group R-3m, lies 19 meV per atom below the crystal."]}, "run_times": {"this_property": ["r²SCAN single point with electric field gradients, 2 runs (6 atoms): 9 s (1,120 k-points) and 25 s (2,400 k-points) on 16 vCPUs."]}}